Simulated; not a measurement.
{"subject": "Diffusion of one Ni adatom on Ta(110) under 3% of biaxial tension", "series": ["Adatoms on Ta(110) under 3% of biaxial tension, in which the adatom changes", "Ni adatoms on Ta(110), under strain, in which the biaxial strain changes"], "substrate": "The cell has Ta₆₄ and one adatom, in 11.75 × 11.75 Å at 109°, and is 22.5 Å high. It was cut from the bcc crystal (a = 3.294 Å in r²SCAN+rVV10), with close-packed rows along x, and its lowest 32 atoms are held. The clean slab was relaxed in each semilocal method, also from one random shake, which found nothing lower by over 0.02 eV. No other reconstruction was tried, whatever the real face does.", "method": {"r²SCAN+rVV10": "Plane-wave PAW in the DFT code, with a cutoff of 510 eV (the middle of a smooth one), 3 × 3 k-points centred on Γ, Gaussian smearing of 0.15 eV extrapolated to zero, and a dipole correction. Sites and saddles were run without spin, unless a test of each found a lower magnetic state. Each site and saddle is converged to 0.03 eV/Å on DFT's own forces, and each saddle's DFT curvature along its path is negative or nearly zero, unless a doubt says otherwise. Forces had an SCF tolerance of 1e-6 eV an atom, which is looser than the default. Each energy had the default, and the program's search for lower electronic states.", "PBEsol": "Converged in the same way at its own lattice constant (-0.4%), with a cutoff of 420 eV. Its points began at r²SCAN+rVV10's, and it had no search of its own for other sites or paths.", "RPBE": "Converged in the same way at its own lattice constant (+1.4%), with a cutoff of 420 eV. Its points began at r²SCAN+rVV10's, and it had no search of its own for other sites or paths.", "search": "The learned potential PET-OMat-S v1.0.0, corrected to this case's 12 r²SCAN+rVV10 points, proposed the structures. From 7 unlike places it found 1 site and traced 2 paths between sites, and 1 exchange with one surface atom, of which DFT followed the lowest if it came within about 0.6 eV of the hops. Every energy here is DFT's, but which sites a saddle joins, and the stability of each point in other directions, rest on that corrected potential. An exchange that DFT didn't follow can still end far below the adatom's lowest site.", "left_out": "The energies have no zero-point or thermal part, and no spin–orbit coupling. The cell is neutral, and the surface has no defects but those named."}, "known_errors": ["No measurement on a strained, capped, alloyed or partly covered metal was compared. Against 87 measured barriers on flat faces, mostly of metals, r²SCAN+rVV10's median error is 26% (0.08 eV), more often too high than too low, which misses our mark of 20%. Between cases that share an adatom or a substrate and differ by over 0.1 eV, it has the right order in 169 of 186 pairs, with a mean error of 47% of the mean difference. The measurements have errors too, and those of different laboratories sometimes differ severalfold. On the 67 that all three have, the median errors are 25% in r²SCAN+rVV10, 26% in PBEsol and 19% in RPBE.", "Against 26 measured adsorption energies of metal atoms, nearly all on metals, r²SCAN+rVV10's median error is 26% (0.53 eV; always guessing the measured median gives 15%), and it binds too strongly in 21. That misses our mark of 10%.", "A harder search from other starts, begun on another potential, was made for 24 random cases of this sort. It changed none of 31 barriers by over 0.03 eV, and 2 more had a value in only one of the searches. Rearranged structures are only met by chance, and it met one over 0.1 eV below the usual search's lowest in 1 of those cases. In one its lowest site was 1.6 eV (20%) higher.", "In 15 random cases on flat metals, two more layers with a finer k-mesh and more vacuum changed barriers by a mean of 0.01 eV (2% of their mean size) and at most 0.03 eV, and adsorption energies by a mean of 0.04 eV (1% or less of their mean size) and at most 0.14 eV. In 1 case the larger cell gave no barrier. In one more the two cells' lowest sites were unlike structures, 2.8 eV apart.", "In 11 random cases on flat metals, a wider cell changed barriers by a mean of 0.01 eV (3% of their mean size) and at most 0.07 eV, and adsorption energies by a mean of 0.04 eV (1% of their mean size) and at most 0.11 eV. In one more the two cells' lowest sites were unlike structures, 1.1 eV apart."], "meanings": "An adsorption energy is from the clean slab and the free atom, and is negative where the atom binds. A barrier for hopping is the highest saddle on the lowest route that was found from the adatom's lowest site to a copy of it, less that site's energy. A structure counts as rearranged, and not as a site, if an atom of the slab has left its place, or if the adatom lies over 2 Å below where it would touch the slab from above (by covalent radii).", "doubts": ["Some of these results are doubtful; see the notes after them."], "energies_eV": {"barrier for hopping, in the easiest direction": {"r²SCAN+rVV10": 0.532, "PBEsol": 0.549, "RPBE": 0.492}, "adsorption energy": {"r²SCAN+rVV10": -4.935, "PBEsol": -5.579, "RPBE": -4.524}}, "agreement_between_methods": ["The barrier for hopping spans 0.057 eV among these 3 methods, or 11% of their mean size.", "The adsorption energy spans 1.055 eV among these 3 methods, or 21% of their mean size.", "They agree on the sign of each energy that more than one of them gives."], "rates_per_second": {"about": "At 25, 100, 250 and 400 °C, for crossing one copy of that saddle from the site that its barrier counts from, by transition-state theory with no tunnelling or recrossing. Every method takes r²SCAN+rVV10's prefactors, which treat the adatom alone, on a held slab, as a quantum harmonic oscillator. The prefactors haven't been checked against measurements, and an error of 0.1 eV in a barrier changes a rate 49-fold at 25 °C and 5.6-fold at 400 °C.", "hopping, in the easiest direction": {"prefactor": "1.6e12, 1.6e12, 1.6e12, 1.6e12 (from vibrations of 1.6, 4.5 and 6.5 THz at the site, and 4.3 and 6.9 THz across the saddle)", "r²SCAN+rVV10": "1.6e3, 1.1e5, 1.2e7, 1.7e8", "PBEsol": "8.5e2, 6.2e4, 8.3e6, 1.3e8", "RPBE": "7.8e3, 3.7e5, 3.0e7, 3.4e8", "fastest_over_slowest": "9.2, 5.9, 3.5, 2.7"}}, "routes_in_r²SCAN+rVV10": {"barrier for hopping, in the easiest direction": "Routes of this height span the whole plane. On the corrected potential one of them has 1 move, of 2.9 Å, and advances by (-2.9, 0.0) Å."}, "sites_and_saddles_in_r²SCAN+rVV10": {"lowest site": {"place": "a long bridge (the lattice's own site)", "nearest_neighbours_A": "2 Ta at 2.43, 2 Ta at 2.81", "height_over_the_clean_slab's_outermost_atom_A": 1.67, "most_displaced_atom_of_the_slab": "Ta, by 0.11 Å", "adatom's_Bader_charge_e": -0.7, "adatom's_Hirshfeld_moment_muB": 0.0, "change_in_the_work_function_eV": -0.14, "atoms_around_the_adatom_A": "Ni 0.00 0.00 0.00; Ta -1.02 -1.44 -1.68; Ta 1.02 1.44 -1.68; Ta -1.88 1.33 -1.62; Ta 1.88 -1.33 -1.62; Ta 0.00 0.00 -3.83"}, "saddle of the hop": {"energy_over_the_lowest_site_eV": 0.532, "place": "a short bridge", "nearest_neighbours_A": "2 Ta at 2.37", "height_over_the_clean_slab's_outermost_atom_A": 1.78, "most_displaced_atom_of_the_slab": "Ta, by 0.13 Å", "adatom's_Bader_charge_e": -0.64, "adatom's_Hirshfeld_moment_muB": 0.0, "change_in_the_work_function_eV": -0.17, "adatom's_rough_share_of_the_motion_along_the_path": 0.94, "atoms_around_the_adatom_A": "Ni 0.00 0.00 0.00; Ta 0.51 -1.44 -1.81; Ta -0.51 1.44 -1.81; Ta 2.37 1.34 -1.69; Ta -2.37 -1.34 -1.69; Ta 3.46 -1.39 -1.76; Ta -3.46 1.39 -1.76; Ta 1.47 0.01 -3.93; Ta -1.48 -0.01 -3.93"}}, "clean_surface": {"work_function_eV": {"r²SCAN+rVV10": 4.86, "PBEsol": 4.77, "RPBE": 4.53}, "top_layer's_d_band_centre_from_the_Fermi_level_eV": {"r²SCAN+rVV10": {"Ta": 1.22}}}, "free_atom": {"moment_muB": {"r²SCAN+rVV10": 2.0, "PBEsol": 2.0, "RPBE": 2.0}}, "notes_on_the_results": {"doubts": ["For the lowest site, the program warned in r²SCAN+rVV10 that it couldn't rule out a lower magnetic state."]}, "run_times": ["r²SCAN+rVV10 relaxation of a bulk metal in the DFT code (1 atoms): 12 s on 8 vCPUs (AMD EPYC).", "r²SCAN+rVV10 relaxation of a clean slab (64 atoms): 2,975 s on 16 vCPUs (AMD EPYC).", "search for sites and paths on the learned potential PET-OMat-S v1.0.0 (65 atoms): 81 s on 8 vCPUs (Intel Xeon).", "r²SCAN+rVV10 single points that steer the search in the DFT code, 3 runs (65 atoms): 16 to 47 s each on one H100.", "search for sites and paths on the learned potential PET-OMat-S v1.0.0, corrected to the DFT points so far, 3 runs (65 atoms): 78 to 200 s each on 8 vCPUs (AMD EPYC, Intel Xeon).", "r²SCAN+rVV10 points that settle a minimum, and its search for lower states, in the DFT code (65 atoms): 280 s on one H100.", "r²SCAN+rVV10 points that settle a saddle, and its search for lower states, in the DFT code (65 atoms): 189 s on one H100.", "r²SCAN+rVV10 single point of a clean slab, with the search for lower states, in the DFT code (64 atoms): 3,305 s on 16 vCPUs (AMD EPYC).", "r²SCAN+rVV10 states of a free atom in the DFT code (1 atoms): 150 s on 8 vCPUs (AMD EPYC).", "r²SCAN+rVV10 single points for the adatom's vibrations in the DFT code, 2 runs (65 atoms): 38 to 46 s each on one H100.", "PBEsol relaxation of a bulk metal in the DFT code (1 atoms): 8 s on 8 vCPUs (AMD EPYC).", "PBEsol relaxation of a clean slab, 2 runs (64 atoms): 25 to 682 s each on 16 vCPUs (AMD EPYC, Intel Xeon).", "PBEsol single point of a clean slab, with the search for lower states, in the DFT code (64 atoms): 554 s on 16 vCPUs (AMD EPYC).", "PBEsol states of a free atom in the DFT code (1 atoms): 58 s on 8 vCPUs (AMD EPYC).", "PBEsol points that settle a minimum, and its search for lower states, in the DFT code (65 atoms): 57 s on one H100.", "PBEsol points that settle a saddle, and its search for lower states, in the DFT code (65 atoms): 36 s on one H100.", "RPBE relaxation of a bulk metal in the DFT code (1 atoms): 9 s on 8 vCPUs (AMD EPYC).", "RPBE relaxation of a clean slab, 2 runs (64 atoms): 85 to 643 s each on 16 vCPUs (AMD EPYC, Intel Xeon).", "RPBE single point of a clean slab, with the search for lower states, in the DFT code (64 atoms): 611 s on 16 vCPUs (AMD EPYC).", "RPBE states of a free atom in the DFT code (1 atoms): 18 s on 8 vCPUs (AMD EPYC).", "RPBE points that settle a minimum, and its search for lower states, in the DFT code (65 atoms): 45 s on one H100.", "RPBE points that settle a saddle, and its search for lower states, in the DFT code (65 atoms): 58 s on one H100."]}